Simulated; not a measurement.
{"material": "amorphous SiO₂/largely crystalline HfO₂ with an oxide layer of P, at 3.6×10¹⁴ cations/cm²", "family": "thinner and thicker dipole layers between amorphous silica and largely crystalline hafnia", "design": {"dopant": "P", "codopant": null, "share": 50, "cations": 4}, "added_cations_1e14_per_cm2": {"P": 3.63}, "method": "Learned potentials made this structure. NEP89 quenched the two films, and PET-MAD relaxed them, and then, with every mass set to 25 u, melted the middle of the stack at 5000 K, held it at 3200 K for 4.5 ps, cooled it to 1400 K in 9 ps and then to 100 K, and relaxed it. r²SCAN at 500 eV (PAW, Γ point, dipole correction) then relaxed it for up to 12 steps, towards 0.12 eV/Å. Atoms tagged 0 stayed where the potentials put them, and those tagged 2 moved as one body. The undoped stacks' and crystalline oxides' values were calculated beforehand in the DFT code, with the same PAW files. A threshold shift is the vacuum step of a blank, which is the same stack with a layer of HfO₂, less this stack's. In trials with P alone, at eight cations a cell, no chain of bonds joined the silica to the hafnia in 3 of 16 cells. The shift of such a cell is that of two separate faces with the oxide between them, and not of a bonded gate stack. The blank's layer has as many cations as this one. What HSE06 adds to the blank is taken from a blank with eight. No cell was tested for whether bonds still join the silica to the hafnia.", "check_against_measurements": "At this dose the method failed its check. With La, Al and Y, mean shifts from the blank were 0.165 V off, where predicting no shift gives 0.166, though the three came out in the measured order. From the stack with no layer, which wasn't the check's zero, they were 0.05 V off. The measured values were interpolated or scaled from other doses, and the other elements and quantities are unchecked at this one. No measured shift was compared for P.", "limits": "There is no silicon channel, gate metal or fixed charge, and the layer was put at the interface by hand. The potentials have no explicit long-range electrostatics. PET-MAD's energies favour large dipoles more than r²SCAN's do, so it probably exaggerates differences between layers. The slab's free faces can set its gap. The melt's height is fixed by an assumed volume for each oxide, which the added thickness mostly repeats.", "note": "This is one small glass. Its step scatters from glass to glass by 0.6 to 1.2 V, depending on the layer, so only the mean of many is a prediction. A state's shares are as the DFT code divides it among the atoms, and another division would give other shares.", "zero_of_the_shifts": "The blank only adds HfO₂ to HfO₂, which should shift nothing, yet its vacuum step lies 0.21 ± 0.05 V from that of the stack with no layer, for an unknown cause. So the zero of these shifts is unsure by about that much, and those from the blank were mostly more negative than the measured ones.", "threshold_shift_of_all_cells_V": {"mean": -0.43, "standard_error": 0.091, "cells": 123, "mean_from_the_stack_with_no_layer": -0.207}, "left_out_of_the_mean_because": "the gap was under 0.2 eV", "r2SCAN": {"vacuum_step_hafnia_less_silica_eV": -4.071, "slab_gap_eV": 0.016, "highest_filled_state_shares": {"O": 0.96, "Si": 0.04, "Hf": 0.0, "P": 0.0}, "lowest_empty_state_shares": {"O": 0.4, "Si": 0.0, "Hf": 0.59, "P": 0.01}, "threshold_shift_V": 2.883, "largest_force_left_eV_per_angstrom": 0.371, "dopants": {"P": {"effective_coordination_number": 3.96, "oxygen_bond_angstrom": 1.536, "share_of_its_oxygens_on_Si": 0.38, "share_of_its_oxygens_on_Hf": 0.62}}, "Si_O_Si_bridges": 41, "oxygens_on_one_Si": 15, "O_O_bonds": 0}, "structure_from_the_learned_potentials": {"cell_angstrom": [10.5, 10.5, 29.0], "elements": "O O O O O O Si O O O O O Si Si O O Si O O Si O O Si Si O O O Si O Si Si O O O O O Si O O O Si O O Si Si Si O Si Si Si Si Si O O Si Si O O O O O Si O O Si O O O O O O O Hf O Hf Hf O Hf Hf Hf O Hf O O O O O O O Hf Hf O Hf Hf O O O O Hf O O O Hf O O O O Hf O O O O O Hf O O O Hf Hf Hf O Hf O O O Hf Hf O O O O O O O O O O Hf Hf O O O Hf O P O P O O O O O P O O O P O", "tags": "11011101000011110100001111110101011001101010001011111001111110011000000121112121222212212121211121221121211211122111211112222122112212222121112211111111111111", "positions_angstrom": [[8.515, 0.475, 11.248], [4.923, 1.933, 13.867], [5.738, 10.232, 6.547], [5.98, 7.565, 13.951], [2.957, 5.676, 13.593], [3.7, 1.148, 11.691], [6.43, 6.566, 7.776], [1.809, 5.72, 11.326], [1.25, 0.537, 7.66], [0.655, 1.933, 5.54], [3.642, 8.702, 6.986], [6.142, 5.999, 9.297], [5.695, 2.902, 14.883], [5.014, 6.658, 10.295], [10.054, 1.304, 9.304], [5.427, 9.996, 12.808], [0.728, 7.141, 8.177], [2.099, 2.056, 9.818], [9.621, 7.134, 5.63], [8.644, 1.46, 8.515], [10.139, 5.967, 7.934], [3.02, 0.403, 5.867], [3.078, 5.008, 12.052], [7.876, 10.37, 15.257], [7.674, 8.654, 12.251], [10.137, 2.598, 14.327], [10.075, 6.905, 11.992], [2.101, 6.41, 14.719], [0.461, 9.756, 5.435], [6.087, 8.522, 12.608], [0.999, 1.764, 8.697], [4.397, 5.52, 11.271], [2.16, 6.698, 7.524], [0.834, 7.519, 9.741], [8.626, 2.972, 12.082], [4.944, 6.432, 7.061], [1.363, 0.512, 6.044], [7.775, 2.364, 9.576], [8.063, 0.211, 13.742], [7.773, 0.113, 8.289], [2.255, 1.998, 11.452], [8.379, 9.39, 6.118], [0.522, 6.758, 14.303], [7.14, 9.61, 7.175], [4.124, 10.233, 6.925], [3.674, 7.267, 7.696], [6.292, 1.79, 11.686], [10.28, 2.947, 6.525], [1.068, 7.128, 11.247], [8.628, 9.925, 12.436], [1.192, 9.73, 12.64], [7.787, 1.938, 11.134], [0.766, 2.788, 11.859], [0.056, 8.493, 7.581], [9.87, 8.713, 6.128], [5.069, 1.078, 12.471], [10.112, 9.452, 12.812], [1.799, 8.319, 12.08], [5.713, 4.511, 14.566], [8.504, 6.454, 13.946], [10.165, 4.76, 13.18], [9.252, 5.818, 6.578], [8.962, 2.128, 7.063], [5.49, 7.806, 11.31], [10.074, 3.139, 12.795], [9.746, 4.379, 5.934], [3.961, 7.389, 9.291], [6.796, 8.162, 7.839], [7.65, 5.815, 6.983], [4.055, 0.388, 8.418], [0.745, 3.134, 7.84], [1.433, 0.533, 11.837], [5.208, 6.671, 22.035], [6.346, 4.809, 18.624], [5.072, 0.616, 17.068], [8.854, 2.986, 15.762], [5.207, 2.787, 23.508], [8.674, 0.707, 18.14], [3.457, 4.083, 23.138], [1.484, 0.4, 18.256], [1.708, 2.788, 23.511], [6.959, 9.334, 23.136], [10.458, 0.304, 21.75], [6.957, 2.833, 21.554], [5.169, 2.516, 16.376], [5.21, 8.039, 23.506], [5.207, 10.479, 23.56], [7.284, 2.545, 14.825], [3.456, 2.832, 21.554], [1.772, 5.404, 18.031], [3.458, 9.333, 23.136], [8.584, 8.854, 15.57], [6.955, 4.083, 23.138], [10.264, 3.159, 19.437], [4.504, 9.676, 18.513], [2.745, 7.871, 15.178], [3.458, 0.305, 21.746], [1.858, 9.367, 19.568], [8.706, 6.669, 22.036], [10.461, 8.084, 21.55], [1.68, 1.587, 19.967], [7.483, 7.074, 16.964], [10.458, 9.331, 23.137], [0.105, 1.828, 17.889], [3.459, 5.556, 21.749], [6.705, 1.123, 18.322], [5.141, 2.232, 19.924], [1.707, 6.669, 22.034], [6.408, 10.33, 15.84], [4.782, 6.692, 19.247], [10.387, 4.806, 17.963], [8.708, 8.038, 23.507], [8.707, 10.48, 23.565], [8.488, 5.461, 18.162], [8.404, 2.975, 17.826], [8.214, 4.896, 16.132], [10.458, 2.831, 21.556], [7.011, 2.861, 19.434], [10.474, 8.162, 19.432], [3.3, 2.764, 19.428], [8.738, 1.676, 19.967], [5.209, 1.42, 22.036], [3.459, 8.082, 21.552], [1.707, 5.229, 23.561], [5.207, 5.229, 23.563], [6.699, 6.107, 15.076], [1.707, 1.419, 22.038], [8.709, 2.788, 23.511], [8.859, 0.84, 16.14], [1.673, 4.042, 19.498], [8.704, 5.229, 23.564], [6.956, 5.555, 21.748], [3.826, 4.614, 18.333], [6.961, 8.084, 21.551], [1.707, 8.038, 23.505], [6.96, 0.307, 21.748], [1.708, 10.479, 23.564], [3.545, 8.4, 19.482], [10.456, 4.083, 23.14], [10.138, 10.005, 18.876], [8.605, 4.289, 19.855], [8.952, 6.877, 19.734], [8.71, 1.421, 22.039], [10.455, 5.556, 21.75], [8.479, 8.24, 16.98], [2.044, 5.595, 16.11], [2.497, 9.391, 15.431], [5.166, 6.096, 16.779], [3.046, 3.433, 12.034], [3.177, 1.493, 17.883], [7.953, 9.264, 17.956], [3.787, 10.1, 15.717], [9.868, 6.23, 13.361], [9.828, 7.607, 17.428], [1.788, 9.934, 14.192], [1.749, 6.934, 19.33], [5.063, 5.581, 18.176], [1.575, 9.562, 16.663]]}, "structure_after_r2SCAN": {"cell_angstrom": [10.5, 10.5, 29.0], "elements": "O O O O O O Si O O O O O Si Si O O Si O O Si O O Si Si O O O Si O Si Si O O O O O Si O O O Si O O Si Si Si O Si Si Si Si Si O O Si Si O O O O O Si O O Si O O O O O O O Hf O Hf Hf O Hf Hf Hf O Hf O O O O O O O Hf Hf O Hf Hf O O O O Hf O O O Hf O O O O Hf O O O O O Hf O O O Hf Hf Hf O Hf O O O Hf Hf O O O O O O O O O O Hf Hf O O O Hf O P O P O O O O O P O O O P O", "tags": "11011101000011110100001111110101011001101010001011111001111110011000000121112121222212212121211121221121211211122111211112222122112212222121112211111111111111", "positions_angstrom": [[8.402, 0.154, 11.114], [4.91, 1.652, 13.966], [5.738, 10.232, 6.547], [6.095, 7.32, 13.951], [2.88, 5.424, 13.513], [3.879, 0.971, 11.698], [6.43, 6.566, 7.776], [1.818, 5.478, 11.136], [1.25, 0.537, 7.66], [0.655, 1.933, 5.54], [3.642, 8.702, 6.986], [6.142, 5.999, 9.297], [5.737, 2.657, 14.903], [5.002, 6.623, 10.281], [10.054, 1.32, 9.318], [5.621, 9.818, 12.875], [0.728, 7.141, 8.177], [2.072, 2.127, 9.822], [9.621, 7.134, 5.63], [8.644, 1.46, 8.515], [10.139, 5.967, 7.934], [3.02, 0.403, 5.867], [3.081, 4.82, 11.935], [8.051, 10.082, 15.156], [7.83, 8.386, 12.352], [10.261, 2.642, 14.489], [10.117, 6.681, 11.978], [2.069, 6.16, 14.669], [0.461, 9.756, 5.435], [6.219, 8.32, 12.636], [0.999, 1.764, 8.697], [4.39, 5.472, 11.248], [2.16, 6.698, 7.524], [0.789, 7.471, 9.752], [8.908, 2.515, 12.12], [4.944, 6.432, 7.061], [1.363, 0.512, 6.044], [7.781, 2.285, 9.657], [8.377, 0.0, 13.684], [7.773, 0.113, 8.289], [2.423, 1.702, 11.362], [8.379, 9.39, 6.118], [0.442, 6.285, 14.321], [7.14, 9.61, 7.175], [4.124, 10.233, 6.925], [3.674, 7.267, 7.696], [6.43, 1.689, 11.867], [10.28, 2.947, 6.525], [1.091, 6.887, 11.178], [8.769, 9.688, 12.32], [1.412, 9.502, 12.293], [7.873, 1.7, 11.159], [1.071, 2.023, 12.363], [0.056, 8.493, 7.581], [9.87, 8.713, 6.128], [5.202, 0.88, 12.539], [10.317, 9.346, 12.516], [1.916, 7.959, 12.07], [5.686, 4.261, 14.605], [8.533, 5.825, 13.781], [10.417, 4.432, 12.762], [9.252, 5.818, 6.578], [8.962, 2.128, 7.063], [5.557, 7.718, 11.321], [10.302, 2.788, 12.871], [9.746, 4.379, 5.934], [3.961, 7.389, 9.291], [6.796, 8.162, 7.839], [7.65, 5.815, 6.983], [4.055, 0.388, 8.418], [0.745, 3.134, 7.84], [1.784, 0.045, 11.204], [5.312, 6.324, 21.933], [6.462, 4.456, 18.582], [5.205, 0.266, 16.919], [8.826, 2.719, 15.752], [5.312, 2.44, 23.406], [8.822, 0.37, 18.099], [3.562, 3.736, 23.036], [1.583, 0.061, 18.037], [1.812, 2.44, 23.408], [7.064, 8.987, 23.034], [10.562, -0.043, 21.648], [7.062, 2.486, 21.452], [5.343, 2.23, 16.432], [5.315, 7.692, 23.404], [5.312, 10.132, 23.458], [7.317, 2.305, 14.705], [3.56, 2.485, 21.451], [1.921, 5.141, 18.06], [3.562, 8.986, 23.034], [8.768, 8.565, 15.467], [7.06, 3.736, 23.036], [10.328, 2.882, 19.33], [4.796, 9.367, 18.422], [2.58, 7.708, 14.971], [3.562, -0.042, 21.644], [2.045, 8.78, 18.932], [8.81, 6.322, 21.934], [10.566, 7.737, 21.448], [1.908, 1.085, 19.872], [7.61, 6.813, 16.863], [10.563, 8.984, 23.035], [0.194, 1.501, 17.855], [3.564, 5.209, 21.647], [6.858, 0.811, 18.208], [5.252, 1.818, 19.838], [1.812, 6.322, 21.932], [6.562, 10.012, 15.695], [5.02, 6.326, 19.365], [10.493, 4.574, 17.962], [8.813, 7.691, 23.405], [8.812, 10.133, 23.463], [8.585, 5.178, 18.139], [8.559, 2.706, 17.818], [8.191, 4.602, 16.152], [10.563, 2.484, 21.454], [7.1, 2.525, 19.338], [10.593, 7.802, 19.35], [3.414, 2.342, 19.301], [8.83, 1.36, 19.896], [5.314, 1.073, 21.933], [3.564, 7.735, 21.449], [1.812, 4.882, 23.459], [5.312, 4.882, 23.461], [6.78, 5.812, 15.025], [1.812, 1.072, 21.936], [8.814, 2.441, 23.409], [8.936, 0.582, 16.103], [1.788, 3.58, 19.326], [8.809, 4.882, 23.462], [7.061, 5.208, 21.646], [3.955, 4.315, 18.36], [7.066, 7.737, 21.448], [1.812, 7.69, 23.403], [7.065, -0.04, 21.646], [1.813, 10.132, 23.461], [3.807, 8.068, 19.321], [10.561, 3.736, 23.038], [10.297, 9.697, 18.918], [8.688, 3.987, 19.827], [9.011, 6.589, 19.662], [8.814, 1.074, 21.937], [10.56, 5.208, 21.648], [8.634, 7.941, 16.872], [2.143, 5.468, 16.139], [2.509, 9.252, 15.144], [5.279, 5.865, 16.84], [3.089, 3.255, 11.888], [3.297, 1.12, 17.731], [8.125, 8.966, 17.858], [3.85, 9.754, 15.63], [9.931, 5.796, 13.219], [9.972, 7.307, 17.346], [2.095, 9.87, 13.801], [1.7, 6.425, 19.611], [5.191, 5.273, 18.202], [1.448, 9.618, 16.212]]}, "run_times": ["melt and quench of 2 cells with the learned potential PET-MAD, 64 runs (158 atoms): 2,179 to 6,415 s each on 4 vCPUs (AMD EPYC, Intel Xeon).", "r²SCAN relaxation, 128 runs (158 atoms): 103 to 735 s each on 16 vCPUs (AMD EPYC, Intel Xeon).", "HSE06 single point, 4 runs (158 atoms): 361 to 470 s each on 16 vCPUs (AMD EPYC)."]}